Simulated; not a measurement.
{"formula": "Mg4NbRh5", "space_group": "P4/mmm", "property": "electric field gradients and quadrupole couplings", "method": {"name": "r²SCAN", "program": "dft", "known_error": "In our tests on 74 crystals, 83 quadrupole couplings of various elements lay typically 10% from the measured ones, and within 25% four times in five, though small ones can be far off."}, "notes": ["The gradients are for atoms at rest. Vzz is the tensor's principal value of largest size. A coupling is the size of eQVzz/h, for the isotope's tabulated quadrupole moment Q (Stone, IAEA, INDC(NDS)-0833, 2021). A site's number counts its element's sites in the structure's order."], "caution": "Some of these results are doubtful; see the notes after them.", "values": {"sites": {"Mg1": {"Vzz_1e21_V_per_m2": 0.12, "asymmetry": 0.0, "isotope": "25Mg", "quadrupole_coupling_size_MHz": 0.561, "highest_NQR_line_MHz": 0.168}, "Mg2": {"Vzz_1e21_V_per_m2": -0.01}, "Nb": {"Vzz_1e21_V_per_m2": 3.75, "asymmetry": 0.0, "Vzz_axis": "along c", "isotope": "93Nb", "quadrupole_coupling_size_MHz": 29.0, "highest_NQR_line_MHz": 4.84}, "Rh1": {"Vzz_1e21_V_per_m2": -1.14, "asymmetry": 0.0}, "Rh2": {"Vzz_1e21_V_per_m2": -5.99, "asymmetry": 0.0}, "Rh3": {"Vzz_1e21_V_per_m2": 0.14, "asymmetry": 0.0}}}, "structure": {"cell": {"a": 3.14, "c": 15.351}, "sites": [["Mg", "2g", 0, 0, 0.2079], ["Mg", "2g", 0, 0, 0.4016], ["Nb", "1a", 0, 0, 0], ["Rh", "1d", 0.5, 0.5, 0.5], ["Rh", "2h", 0.5, 0.5, 0.0965], ["Rh", "2h", 0.5, 0.5, 0.3009]], "relaxed_in": "r²SCAN", "starting_structure": "a calculated one from the Open Quantum Materials Database"}, "ground_state": {"method": "r²SCAN", "program": "dft", "energy_above_hull_meV_per_atom": 79, "magnetic_order": "none"}, "notes_on_the_results": {"notes": ["By Löwdin's projections, Nb's d orbitals hold 4.15 electrons, and dxy + dx²−y² − (dxz + dyz)/2 − dz² is +0.06, with z along the axis of Vzz. These counts move charge from anions to cations, so they compare only between sites with like neighbours, and to about 0.03 electron. A positive imbalance makes Vzz more positive, but uneven p orbitals, which aren't counted, often outweigh it.", "At Mg1, Mg2, Rh1, Rh2 and Rh3, a coarser mesh of k-points may change the gradient by up to a quarter, or by 0.04 × 10²¹ V/m² where it is small.", "At Mg2 the asymmetry comes out as 0.00, and 25Mg's coupling and highest NQR line as 0.068 and 0.02 MHz. Only Vzz is given as a value, and it shows only that the gradient is near zero, since in a metal so small a one may be mostly the k-mesh's noise."]}, "run_times": {"this_property": ["r²SCAN single point with electric field gradients (10 atoms, 2,646 k-points): 17 s on 16 vCPUs (AMD EPYC).", "r²SCAN single point with electric field gradients (10 atoms, 1,176 k-points): 28 s on 4 vCPUs (AMD EPYC).", "r²SCAN single point (10 atoms, 576 k-points): 27 s on 4 vCPUs (AMD EPYC).", "Together these used 8.2 vCPU-minutes."]}}